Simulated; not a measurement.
{"formula": "HfRuZn4", "space_group": "F-43m", "property": "effective masses", "method": {"name": "r²SCAN without spin–orbit coupling or phonons, as the bare bands' conductivity masses, averaged over each edge's carriers at 300 K", "program": "The DFT code and BoltzTraP2 26.3.1", "known_error": "We have no test on the edges of a gap that may lie between d levels, whose masses depend strongly on the functional."}, "notes": ["The distance to the next band is the least at one k-point, among the states within 0.1 eV of the edge.", "The remaining notes are on the crystal's structure and ground state.", "In an intermetallic compound, boride, carbide or silicide of a transition metal, the gap in r²SCAN can be too wide as well as too narrow."], "values": {"electron_mass_mₑ": 1.1, "electron_density_of_states_mass_mₑ": 4.1, "effective_density_of_conduction_states_at_300_K_per_cm3": 2.1e+20, "conduction_bottom_at": "W", "distance_to_the_next_conduction_band_eV": 0.23, "hole_mass_mₑ": 0.22, "hole_density_of_states_mass_mₑ": 0.68, "effective_density_of_valence_states_at_300_K_per_cm3": 1.4e+19, "valence_top_at": "W", "distance_to_the_next_valence_band_eV": 1.08}, "structure": {"cell": {"a": 6.984}, "sites": [["Hf", "4a", 0, 0, 0], ["Ru", "4c", 0.25, 0.25, 0.25], ["Zn", "16e", 0.6244, 0.6244, 0.6244]], "relaxed_in": "r²SCAN", "starting_structure": "a calculated one from the Open Quantum Materials Database"}, "ground_state": {"method": "r²SCAN", "program": "dft", "energy_above_hull_meV_per_atom": 0, "magnetic_order": "none"}, "run_times": {"this_property": ["r²SCAN single point with band energies, 6 runs (6 atoms, 7×7×7 k-mesh): from 7 s (bands at 63 k-points) to 21 s (bands at 320 k-points) on 4 vCPUs (AMD EPYC), summing to 85 s.", "BoltzTraP2, band interpolation and Boltzmann transport (6 atoms, 3 bands, 404 irreducible k-points): 28 s on 4 vCPUs (AMD EPYC).", "Together these used 7.5 vCPU-minutes."]}}